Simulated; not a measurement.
{"formula": "BiF3", "space_group": "Cmcm", "property": "electric field gradients and quadrupole couplings", "method": {"name": "r²SCAN", "program": "dft", "known_error": "In our tests on 74 crystals, 83 quadrupole couplings of various elements lay typically 10% from the measured ones, and within 25% four times in five, though small ones can be far off."}, "notes": ["The gradients are for atoms at rest. Vzz is the tensor's principal value of largest size. A coupling is the size of eQVzz/h, for the isotope's tabulated quadrupole moment Q (Stone, IAEA, INDC(NDS)-0833, 2021, and for Bi arXiv:2503.19488). A site's number counts its element's sites in the structure's order. The gradients are calculated with harder PAW data than usual, which can change the gradients at elements other than Bi by about a tenth.", "Spin–orbit coupling is left out, which can move the gradients at and beside Bi. In our tests it moved some heavy elements' by next to nothing, and Bi's in Bi₂Se₃ by over half.", "The remaining notes are on the crystal's structure and ground state.", "The crystal's relaxation began in space group Ama2 with 8 atoms in the primitive cell, and ended within 0.03 Å of the higher symmetry of space group Cmcm.", "Without spin–orbit coupling, the gap in r²SCAN of a compound of Pb, Bi or Po can be far wider than the real one, as it is in PbTe and Bi₂Te₃.", "With spin–orbit coupling a gap in r²SCAN is usually too narrow, so it needn't be nearer the real one than the gap without."], "caution": "The crystal's structure or ground state is in some doubt; see the notes after the results.", "structure": {"cell": {"a": 3.818, "b": 7.868, "c": 7.248}, "sites": [["Bi", "4c", 0, 0.2494, 0.25], ["F", "4c", 0, 0.968, 0.25], ["F", "8f", 0, 0.3358, 0.5732]], "relaxed_in": "r²SCAN", "starting_structure": "a guess, made by putting other elements into another crystal's structure, and relaxing or resizing it with learned potentials"}, "values": {"sites": {"Bi": {"Vzz_1e21_V_per_m2": -7.82, "asymmetry": 0.53, "Vzz_axis": "along b (towards a neighbouring F)", "isotope": "209Bi", "quadrupole_coupling_size_MHz": 79.8, "highest_NQR_line_MHz": 13.0}, "F1": {"Vzz_1e21_V_per_m2": 7.63, "asymmetry": 0.62}, "F2": {"Vzz_1e21_V_per_m2": -5.36, "asymmetry": 0.01}}}, "ground_state": {"method": "r²SCAN", "program": "dft", "energy_above_hull_meV_per_atom": 10, "magnetic_order": "none"}, "notes_on_the_results": {"notes": ["By Löwdin's projections, Bi's p orbital along the axis of Vzz holds 0.41 electrons, and the two across it 0.41 each on average. These counts move charge from anions to cations, so they compare only between sites with like neighbours, and to about 0.03 electron. In our tests an imbalance of under 0.2 electron followed the gradient poorly.", "The remaining notes are on the crystal's structure and ground state.", "The crystal lies 10 meV per atom above another structure of this formula, in space group Pnma."]}, "run_times": {"this_property": ["r²SCAN single point with electric field gradients (8 atoms, 400 k-points, 800 eV cutoff): 32 s on 4 vCPUs (Intel Xeon).", "r²SCAN single point (8 atoms, 400 k-points): 25 s on 4 vCPUs (Intel Xeon).", "Together these used 3.8 vCPU-minutes."]}}